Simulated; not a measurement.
{"formula": "Na2UZrN4", "space_group": "P2/m", "property": "band gap", "method": {"name": "HSE06, without phonons or spin–orbit coupling, but for the values that name the coupling", "program": "dft", "known_error": "In our three tests on gaps that end in an empty f level, HSE06 without spin–orbit coupling lay 0 to 1.1 eV above the measured optical gap."}, "notes": ["The change that spin–orbit coupling makes to the gap is from HSE06 made self-consistent with it.", "Coordinates of k are in the reciprocal axes of the conventional cell.", "The remaining notes are on the crystal's structure and ground state.", "In our tests against measurement, r²SCAN bound U₂N₃ too strongly, by 0.12 to 0.15 eV per atom, though it had UN's formation energy right."], "structure": {"cell": {"a": 5.756, "b": 3.428, "c": 5.926, "beta": 108.19}, "sites": [["Na", "1a", 0, 0, 0], ["Na", "1e", 0.5, 0.5, 0], ["U", "1f", 0, 0.5, 0.5], ["Zr", "1g", 0.5, 0, 0.5], ["N", "2m", 0.2235, 0, 0.6892], ["N", "2n", 0.2613, 0.5, 0.313]], "relaxed_in": "r²SCAN", "starting_structure": "a calculated one from the Alexandria database"}, "values": {"band_gap_eV": 2.25, "gap_type": "indirect", "valence_top_at": "zone-boundary point k = (0.5, 0, 0)", "conduction_bottom_at": "zone-boundary point k = (0.5, 0, −0.5)", "least_direct_gap_eV": 2.35, "least_direct_gap_at": "zone-boundary point k = (0.5, 0, 0)", "band_gap_with_spin_orbit_eV": 2.01, "least_direct_gap_with_spin_orbit_eV": 2.29}, "ground_state": {"method": "r²SCAN", "program": "dft", "energy_above_hull_meV_per_atom": 0, "band_gap_eV": 1.12, "band_gap_with_spin_orbit_eV": 0.84, "magnetic_order": "none"}, "run_times": {"this_property": ["HSE06 single point with band energies, 2 runs (8 atoms): 30 s (45 k-points, bands at 3 k-points) and 69 s (128 k-points, bands at 2 k-points) on 16 vCPUs (Intel Xeon).", "HSE06+SOC single point with band energies (8 atoms, 45 k-points, bands at 3 k-points): 95 s on 16 vCPUs (Intel Xeon).", "Together these used 52 vCPU-minutes."]}}